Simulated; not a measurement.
{"formula": "Hf4TiZn5", "space_group": "P4/mmm", "property": "relaxed structure and formation energy", "method": {"name": "r²SCAN", "program": "dft", "known_error": "On alloys and other crystals with few anions or none in our tests, it missed measured formation enthalpies by 0.05 eV per atom and volumes by 1.5% on average. Its competing phases and elements may have used any of our builds. Put on one zero, their energies agreed within 0.13 meV per atom in nine of ten, but about one magnetic run in fifty ended in another state."}, "notes": ["A learned potential took the relaxation's first steps, and DFT finished it. No distortion of lower symmetry was looked for, except any that an order of spins or orbitals brings, so the crystal may be unstable against one.", "The values with spin–orbit coupling rest on a further run, with no atom moved and the spins started along c. All the others leave it out.", "The hull is built from a list of measured and predicted phases of these elements, in the same method. Most of those were relaxed by a learned potential and then loosely by DFT, which in a few left the potential's cell as it was.", "In our tests the cohesive energies of 22 transition metals missed by 0.4 eV per atom on average, and a compound carries its elements' errors in proportion.", "The states at the Fermi level are averaged over about 0.1 eV.", "A label such as Hf1 counts that element's sites, in the structure's order.", "The formation energy is relative to hcp Hf, ω-Ti (lower in r²SCAN than its usual form) and hcp Zn.", "Our list of phases has no other structure of this formula, so none was compared."], "caution": "Some of these results are doubtful; see the notes after them.", "values": {"formation_energy_eV_per_atom": -0.231, "energy_above_hull_meV_per_atom": 18, "cohesive_energy_eV_per_atom": 3.98, "band_gap_eV": 0.0, "states_at_fermi_level_per_eV_per_atom": 0.24, "unenhanced_sommerfeld_coefficient_mJ_per_K2_per_mol_of_atoms": 0.56, "density_g_per_cm3": 10.54, "volume_Å3_per_atom": 17.16, "magnetic_order": "antiferromagnetic", "kind_of_order_is_decided_in_this_method": false, "net_moment_μB_per_formula_unit": 0.0, "formation_energy_with_spin_orbit_eV_per_atom": -0.233, "band_gap_with_spin_orbit_eV": 0.0, "states_at_fermi_level_with_spin_orbit_per_eV_per_atom": 0.24, "dimensions_of_bonding": 3, "is_polar": false, "nearest_neighbours_Å": {"Ti–Zn": 2.72, "Hf–Zn": 2.83}, "neighbours": {"Hf1": "8 Zn (4 at 2.83 and 4 at 2.85 Å), 1 Ti at 3.14 Å and 5 Hf (4 at 3.25 and 1 at 3.32 Å)", "Hf2": "8 Zn at 2.84 Å and 6 Hf (4 at 3.25 and 2 at 3.32 Å)", "Ti": "8 Zn at 2.72 Å, 2 Hf at 3.14 Å and 4 Ti at 3.25 Å", "Zn1": "8 Hf at 2.84 Å and 6 Zn (4 at 3.25 and 2 at 3.32 Å)", "Zn2": "4 Ti at 2.72 Å, 4 Hf at 2.85 Å and 6 Zn (1 at 2.91, 4 at 3.25 and 1 at 3.35 Å)", "Zn3": "8 Hf (4 at 2.83 and 4 at 2.84 Å) and 6 Zn (4 at 3.25, 1 at 3.32 and 1 at 3.35 Å)"}, "lowest_mixture_of_other_formulas": [{"formula": "Hf6Zn7", "space_group": "R-3m", "share_of_atoms": 0.65, "formation_energy_eV_per_atom": -0.256, "structure_is_from": "OQMD"}, {"formula": "TiZn", "space_group": "P4/mmm", "share_of_atoms": 0.2, "formation_energy_eV_per_atom": -0.263, "structure_is_by_analogy": true}, {"formula": "Hf2Zn", "space_group": "I4/mmm", "share_of_atoms": 0.15, "formation_energy_eV_per_atom": -0.202, "structure_is_from": "the Materials Project"}], "energy_above_that_mixture_meV_per_atom": 18}, "structure": {"cell": {"a": 3.249, "c": 16.251}, "sites": [["Hf", "2g", 0, 0, 0.1934], ["Hf", "2g", 0, 0, 0.3978], ["Ti", "1a", 0, 0, 0], ["Zn", "1d", 0.5, 0.5, 0.5], ["Zn", "2h", 0.5, 0.5, 0.0896], ["Zn", "2h", 0.5, 0.5, 0.2955]], "relaxed_in": "r²SCAN", "before_relaxation": {"source": "a calculated one from the Alexandria database", "space_group": "P4/mmm", "cell": {"a": 3.269, "c": 16.396}, "sites": [["Hf", "2g", 0, 0, 0.1937], ["Hf", "2g", 0, 0, 0.3979], ["Ti", "1a", 0, 0, 0], ["Zn", "1d", 0.5, 0.5, 0.5], ["Zn", "2h", 0.5, 0.5, 0.0896], ["Zn", "2h", 0.5, 0.5, 0.2955]]}}, "notes_on_the_results": {"notes": ["The magnetic order is undecided, since the lowest states are too close to rank with confidence. Only some starts reach its moments, and DFT often gives such a metal moments that the real one lacks, so this one's may not be real.", "It has no gap, as the valence and conduction bands overlap, by at least 0.43 eV.", "With spin–orbit coupling it has no gap, as the valence and conduction bands overlap by at least 0.38 eV. Without it there is none, as they overlap by at least 0.43 eV. The two overlaps come from different k-points, so a change in them needn't all be the coupling's."]}, "run_times": {"relaxation_and_ground_state": ["The learned potential PET-MAD, first guess at the structure, which DFT may not use (10 atoms): 11 s on 4 vCPUs (Intel Xeon).", "r²SCAN single point, 7 runs (10 atoms): from 11 s (256 k-points, light settings) to 26 s (256 k-points, spin-polarised, light settings) on 4 vCPUs (Intel Xeon), summing to 2.2 min.", "r²SCAN single point, 6 runs (20 atoms, spin-polarised): from 14 s (128 k-points, light settings) to 61 s (256 k-points) on 16 vCPUs (Intel Xeon), summing to 3.4 min.", "r²SCAN relaxation, 4 runs: from 11 s (10 atoms, 256 k-points, 4 steps) to 83 s (20 atoms, 256 k-points, spin-polarised, 4 steps) on 16 vCPUs (Intel Xeon), summing to 2.0 min.", "r²SCAN single point with band energies, 3 runs (20 atoms, 256 k-points, spin-polarised): from 69 s (bands at 58 k-points) to 1.8 min (bands at 146 k-points) on 16 vCPUs (Intel Xeon), summing to 4.3 min.", "r²SCAN single point with density of states (20 atoms, 50 k-points, 400-point k-mesh for the density of states, spin-polarised): 36 s on 16 vCPUs (Intel Xeon).", "r²SCAN+SOC single point with density of states (20 atoms, 50 k-points, 400-point k-mesh for the density of states): 4.4 min on 16 vCPUs (Intel Xeon).", "r²SCAN+SOC single point with band energies (20 atoms, 50 k-points, bands at 13 k-points): 2.9 min on 16 vCPUs (Intel Xeon).", "Together these used 4.8 vCPU-hours."]}}